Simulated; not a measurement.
{"formula": "IrCdTlH6", "space_group": "P312", "property": "spin–orbit splittings at the band edges", "method": {"name": "r²SCAN with spin–orbit coupling", "program": "dft", "known_error": "In our tests on 11 semiconductors with no atom heavier than tellurium, r²SCAN's split-off energies were typically 5% under the measured ones (in Carrier and Wei, arXiv:cond-mat/0403409), while its gaps are usually too narrow, and its spin splittings have had only one test against measurement (Sakano et al., arXiv:1205.3005)."}, "notes": ["The bands, and so the gap, were made self-consistent with spin–orbit coupling, with no atom moved.", "Coordinates of k are in the reciprocal axes of the conventional cell.", "The remaining notes are on the crystal's structure and ground state.", "The gap in r²SCAN is typically 20 to 30% too narrow, by our tests.", "With spin–orbit coupling a gap in r²SCAN is usually too narrow, so it needn't be nearer the real one than the gap without."], "structure": {"cell": {"a": 4.872, "c": 5.714}, "sites": [["Ir", "1a", 0, 0, 0], ["Cd", "1c", "1/3", "2/3", 0], ["Tl", "1f", "2/3", "1/3", 0.5], ["H", "6l", 0.2785, 0.0277, 0.8167]], "relaxed_in": "r²SCAN", "starting_structure": "a calculated one from the Alexandria database"}, "values": {"r²SCAN_gap_without_the_coupling_eV": 1.76, "r²SCAN_gap_with_the_coupling_eV": 1.46, "valence_top_at": "near k = (0.15, −0.07, 0.48)", "conduction_bottom_at": "near k = (0.33, 0.33, 0.48)", "valence_spin_splitting_meV": 240, "conduction_spin_splitting_meV": 250}, "ground_state": {"method": "r²SCAN", "program": "dft", "energy_above_hull_meV_per_atom": 0, "magnetic_order": "none"}, "notes_on_the_results": {"notes": ["Without the coupling, neither edge is a threefold level that lies clear of the other bands, so no split-off energy is given.", "Spins at the valence edge: the band's two branches lie 242 meV apart. The edge lies 0.189 Å⁻¹ from A, where time reversal makes them meet, and 203 meV higher than the band there. The mean of the two branches is higher at the edge too, and without the coupling the edge already lies 0.19 Å⁻¹ from A. So it has been moved by something besides the splitting, and no linear coefficient describes it. Close to A the band's branches part by 2αk, with α of 1.32 eV Å across [0 0 1] and next to nothing along it, which doesn't count as the edge's.", "Spins at the conduction edge: the band's two branches lie 245 meV apart, with their spins along [0 0 1]. The edge is a valley away from the k-points at which time reversal makes them meet, so it has no linear coefficient."]}, "run_times": {"this_property": ["r²SCAN+SOC single point with band energies (9 atoms, 81 k-points, with a search for the band edges over many further k-points): 8 s on 16 vCPUs (AMD EPYC)."]}}